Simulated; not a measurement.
{"formula": "ZnNiF4", "space_group": "C2/c", "property": "orbital make-up of the electronic states", "method": {"name": "r²SCAN+U (U = 2.4 eV on Ni), with Löwdin's projections of the states", "program": "our DFT code", "known_error": "In our tests on eleven compounds of Cr to Ni, VASP's U, which acts on other orbitals than our DFT code's, gave the d states 1 to 9 points more of the valence edge, in one made the lowest empty state another band's, and moved the d states' centre up by up to 0.4 eV and the anion's p down by up to 0.6 in the five where those were compared, while another choice of orbitals often changes a share by 10 to 60% of itself."}, "notes": ["Our DFT code projects the states on free atoms' orbitals, made orthogonal by Löwdin's method, and our own script averages over energy, so counts and shares are approximate.", "A shell's centre is the mean energy of the middle 80% of its filled states, over all its element's atoms, and its marks are the means around their 10% and 90% points. Its count includes its share of the bonds, so a formally empty shell has one too.", "What a shell has below the lowest energy that is counted, as in the 2s bands of N, O and F, is left out, so its count can be short.", "In our tests against measurement (in arXiv:1505.05245 and arXiv:2007.11150), r²SCAN put the d states of Zn and Cd 1.6 to 3.2 eV too high.", "Energies are from the valence-band top, and states are counted down to −12 eV, or −17 for Zn 3d. A shell may have gaps between its marks, so its centre is a mean and needn't be a level. Weight in a distant band can pull a mark far out, and the centre too.", "The U lowers the filled states of the shell that it acts on and raises the empty ones, so these figures depend on its size.", "The shares of the highest filled and the lowest empty state are means over any states that are degenerate with them. Those within 0.3 eV can differ, since a flatter band nearby can outweigh that state.", "The remaining notes are on the crystal's structure and ground state.", "In our tests on five chlorides and bromides, the gap in r²SCAN with a U was up to 1.5 eV too narrow. We have tested no fluoride, whose gap may be several eV too narrow.", "r²SCAN+U can choose the wrong magnetic order, or give one to a crystal that really has none."], "caution": "Some of these results are doubtful; see the notes after them.", "structure": {"cell": {"a": 6.852, "b": 10.877, "c": 4.916, "beta": 133.9}, "sites": [["Zn", "4e", 0, 0.1624, 0.25], ["Ni", "4e", 0, 0.5814, 0.25], ["F", "8f", 0.1883, 0.2981, 0.6881], ["F", "8f", 0.2439, 0.4519, 0.3039]], "relaxed_in": "r²SCAN+U (U = 2.4 eV on Ni)", "starting_structure": "a calculated one from the Alexandria database"}, "values": {"filled_shells": {"Zn 3d": {"electrons_per_atom": 10.0, "centre_eV": -3.16, "lower_mark_eV": -4.8, "upper_mark_eV": -1.2}, "Ni 3d": {"electrons_per_atom": 8.1, "centre_eV": -1.58, "lower_mark_eV": -4.7, "upper_mark_eV": -0.2}, "F 2p": {"electrons_per_atom": 5.8, "centre_eV": -2.95, "lower_mark_eV": -5.1, "upper_mark_eV": -0.8}}, "shares_within_0.3_eV_of_the_valence_band_top_percent": {"Ni 3d": 56, "F 2p": 36, "Zn 3d": 7, "the rest": 1}, "shares_within_0.3_eV_of_the_conduction_band_bottom_percent": {"Ni 3d": 9, "F 2p": 4, "the rest": 88}, "shares_of_the_highest_filled_state_percent": {"Ni 3d": 49, "F 2p": 38, "Zn 3d": 12}, "shares_of_the_lowest_empty_state_percent": {"F 2p": 2, "Ni 3d": 1, "the rest": 97}}, "ground_state": {"method": "r²SCAN+U", "program": "our DFT code", "energy_above_hull_meV_per_atom": 61, "magnetic_order": "antiferromagnetic", "kind_of_order_is_decided_in_this_method": false}, "notes_on_the_results": {"notes": ["The rest of the states lies in shells that aren't named, such as most elements' outer s, or in no orbital, as between the atoms. At the conduction-band bottom it is so large that the named shells are a poor description. Most metals' empty p shells aren't projected on, so their neighbours' counts and shares take in part of that weight.", "The remaining notes are on the crystal's structure and ground state.", "The magnetic order is undecided, since the lowest states are too close to rank with confidence.", "The gap depends on the order: in r²SCAN+U and on the same k-points, another state, with a net moment of 2.0 μB per formula unit, has a gap that is 0.12 eV narrower."]}, "run_times": {"this_property": ["Our DFT code, r²SCAN+U single point with density of states (24 atoms, 75 k-points, 605-point k-mesh for the density of states, spin-polarised): 59 s on 16 vCPUs (AMD EPYC)."]}}